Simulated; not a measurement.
{"title": "H₂O breaking the last Si–O back bond of (*O)Si(OH)₃, with a second H₂O as the proton's relay, on amorphous SiO₂ with 4.1 OH per nm² (after 2 H₂O), at site 1", "sort": "cleavage of the last back bond", "process": "chemical etching, by neutral molecules or atoms in a vacuum, with no ions, light or solvent", "equation": "(*O)Si(OH)₃ + H₂O(g) + H₂O(g) → *OH + H₂O(g) + Si(OH)₄(g)", "notation": "A star marks an atom that is bound to the rest of the solid, a dot a dangling bond, and (g) one molecule or atom in the gas.", "surface": "amorphous SiO₂ with 4.1 OH per nm². The surface had already been through (*O)₃Si(OH) + H₂O(g) → (*O)₂Si(OH)₂ + *OH. Then came (*O)₂Si(OH)₂ + H₂O(g) → (*O)Si(OH)₃ + *OH. Each earlier step gave the lowest such product that a search found, whatever its barrier. The values are those of this slab's site 1 alone, and a glass's other sites can differ widely, even with the same formula.", "molecules": ["H₂O, water"], "series": [{"series": "A molecule breaks one of a surface atom's bonds (the etchant: H₂O; the surface: amorphous SiO₂ with 4.1 OH per nm²; the site: 1; the bond: to *O (a back bond); the atom's end groups: (OH)₃; the atom's bonds to the solid: 1; the earlier steps: 2 × H₂O)", "what_changes": "the proton's relay", "here": "H₂O"}, {"series": "A molecule breaks one of a surface atom's bonds (the etchant: H₂O; the proton's relay: H₂O; the atom's end groups: (OH)₃; the atom's bonds to the solid: 1; the earlier steps: 2 × H₂O; the kind of bond: one to the solid)", "what_changes": "the surface and its site", "here": "amorphous SiO₂ with 4.1 OH per nm²; site 1; (*O)Si(OH)₃; bond to *O (a back bond)"}, {"series": "A molecule breaks one of a surface atom's bonds (the etchant: H₂O; the proton's relay: H₂O; the surface: amorphous SiO₂ with 4.1 OH per nm²; the site: 1; the atom's end groups at first: (OH); the kind of bond: one to the solid; the earlier steps' gas: H₂O)", "what_changes": "the number of earlier steps on that atom", "here": "2, (*O)Si(OH)₃, bond to *O (a back bond)"}], "method": {"slab": "The slab was cut from a glass that the learned potential PET-MAD-S 1.6 quenched from the melt, and that r²SCAN+rVV10 relaxed to zero stress. Its lower part is held, and the cut bonds there are capped with H or OH. That potential chose which silanols to condense, and annealed the top, and r²SCAN+rVV10 then chose among several forms. For this record DFT relaxed all but the 34 held atoms of the slab's 107 (Si₂₉H₁₆O₆₂), in a periodic cell of 12.05 by 12.04 Å at 91° (1.45 nm²) that is 27.5 Å high. The cell's sides and the held atoms' places were set beforehand, with our DFT code, another plane-wave PAW code.", "dft": "Plane-wave PAW DFT in VASP 6.6.1, with a cutoff of 500 eV, the Γ point alone, Gaussian smearing of 0.01 eV and a dipole correction. Each gas is one molecule in a box, at the same cutoff. The PAW datasets are VASP's H_GW, O_GW_new and Si, whose projectors are applied in real space on slabs. Structures were converged on r²SCAN+rVV10's own forces, to 0.03 eV/Å unless a doubt says otherwise, by our optimiser, in which a learned potential only chooses the next point. Each energy is then a single point from a fresh start, with its total moment held at a whole number. Where a closed shell on a slab had orbitals that polarise easily, or a narrow gap, a start with opposed moments was tried too, and a triplet if that won, if the gap was narrow or, in r²SCAN+rVV10, if one atom had filled and empty levels close together. A molecule with a small gap was tried at other total moments. Other methods began from r²SCAN+rVV10's moments, and on a slab kept an open shell's total. The lowest state is given, and that search can miss a lower one. The values in HSE06-D3(BJ), rev-vdW-DF2 and RPBE are such single points on r²SCAN+rVV10's structures, and not those methods' own minima or saddles. RPBE has no dispersion term, so can put a state that dispersion binds, as it does a large adsorbed molecule, far too high. Short launches in RPBE start each run, seed its spins, and print the charges of r²SCAN+rVV10's orbitals, which they then hold still. Their energies and forces, of which VASP can warn, aren't used. HSE06's exact exchange is on VASP's coarser grid (PRECFOCK = Fast), which by an estimate puts about 1% of such cases off by 0.02 to 0.05 eV, or over 10% of a small value.", "search": "Paths were searched with the potential PET-MAD (PET-MAD-S 1.6, learned from r²SCAN without spin), with D3(BJ) added. From 1 choice of reacting atoms it relaxed 179 poses with the bonds half made, tried to climb from 26 of them to saddles, and drove the bonds from 16 other starts, and found 24 paths, repeats included. 5 of the lowest paths were then tried in DFT. The record gives one that runs downhill from the gas if there is one, and otherwise the lowest, preferring those without side reactions. Each saddle has a negative curvature in DFT, and was followed down on both sides. A lower path, or another reaction altogether, may exist. Any barrier between the gas and the path's start wasn't searched for in DFT. Beside those counts, a second search from 40 new starts, with another learned potential, offered DFT two further paths. The lowest product was also sought by a second search, from new starts. Adsorbed forms were then sought again, by 236 relaxations on PET-MAD, this time also keeping those in which a proton passes to a base. DFT relaxed 2 of the new forms. DFT also relaxed 3 adsorbed forms that an earlier search had met on this surface, for this step or another. That didn't give this record's adsorbed state.", "clusters": "A value “on a cluster” is the slab's in HSE06-D3(BJ), plus the named method's less HSE06-D3(BJ)'s on H10O6Si2, which is cut from each structure around the reacting atoms, with H on its 3 cut bonds. A gas is its own cluster. Those runs are PySCF's, all-electron and scalar-relativistic (X2C), with density fitting and no counterpoise correction. The functionals are in x2c-TZVPPall with added diffuse functions, and the VV10 and rVV10 terms are evaluated on densities that were converged without them. CCSD(T) is on restricted Hartree–Fock orbitals in x2c-TZVPPall, with a frozen core, and without the empty natural orbitals that MP2 and HSE06 hardly fill. MP2 adds those orbitals and the step to x2c-QZVPPall with diffuse functions, without extrapolating. Whatever the cluster leaves out, such as most of a molecule's binding by dispersion, stays the hybrid's. As a test of the cut, the change from r²SCAN+rVV10 to HSE06-D3(BJ) in the barrier differs by 0.02 eV between cluster and slab, or 1% of that value. In six steps of deposition, ωB97M-V's values on a cluster lay a mean 0.07 eV (6%) from its values on the whole slab in our DFT code, mostly binding more, and 0.19 eV (25%) for one adsorption.", "zero_point_terms": "They are harmonic, from the vibrations of 15 atoms at and around the reacting bonds, with all the others held. DFT's are from central differences of 0.03 Å, which soften the turning of an X–H, so that a free H₂'s or HF's reads up to about 200i cm⁻¹. "}, "known_errors": ["Where 17 saddles from the same search were set against experiments, mostly for small molecules on silicon and metals, r²SCAN+rVV10's energy from the gas was off by 0.38 eV on average (70% of their mean size), and too low in 16. Against seven measured activation energies of eliminations from silanes, halodisilanes and germanes in the gas, r²SCAN+rVV10 with zero-point terms was off by 0.18 eV on average (8%), and missed our mark on the changes between like reactions (0.28 eV off, or about 100% of their mean size). On those molecules ωB97M-V (7%) and CCSD(T) (5%) met our marks. The highest step of one atom's removal didn't predict the measured activation energies of eight whole etches of Si and SiO₂, and missed our mark. Three of those, all by halogens or their atoms, had a stage for which no path to a stable product was found, and the other five were off by 0.8 eV on average (about 80%). These checks, and any counts of repeated searches, are from calculations in our DFT code, another code. The quickest 26 of 28 steps that were searched afresh in both codes had the same sort of outcome, though in one a search found only a part of the path. Their r²SCAN+rVV10 barriers and other energies differed by a mean 0.018 eV (under 2%), and by at most 0.05 eV but for two reaction energies (0.13 and 0.28 eV), whose searches probably found different products. The other 2 weren't compared.", "In a random 44 steps with a whole barrier, a harder search from another seed moved that by a mean 0.04 eV (3%), and lowered no highest saddle by over 0.05 eV, but in two it found only a barrier 0.3 or 0.5 eV (5 or 48%) higher. Of eight with a partial or stray path, it lowered one by 1.05 eV (75% of those barriers' mean). Of 11 with no barrier, it gave a saddle in one. ", "Energies are electronic ones, extrapolated to no smearing, with no zero-point, thermal or entropy terms and no spin–orbit coupling. They hold for this slab and coverage, and the slab's size wasn't varied for this case.", "A lower adsorbed form may still lie nearby. ", "A surface that earlier steps prepared may not be in its lowest form. "], "doubts": ["This is one patch of 1.5 nm² of one glass, whose sites differ from each other and from other patches'. It has strained small rings, and hollows about 5 Å deep.", "Some of these results are doubtful; see the notes after them."], "reacting_bonds": {"mechanism_searched": "The reacting Si atom gains OH, and the O atom from which it parts gains H. The proton goes by way of a second H₂O, which takes it and gives up one of its own.", "site_and_mechanism": "by a relay", "bonds_to_form": ["Si74–O108", "O111–H109", "O63–H112"], "bonds_to_break": ["O108–H109", "O111–H112", "Si74–O63"]}, "outcome": "One saddle was found on the path. The step's largest rise is from the adsorbed complex to the products apart.", "values": [{"quantity": "barrier", "definition": "The energy of the saddle less that of the adsorbed complex. The path itself starts 1.48 eV above the latter, and no barrier between those two was calculated.", "eV": {"r²SCAN+rVV10": 1.55, "CCSD(T) on a cluster": 1.82, "HSE06-D3(BJ)": 1.7, "rev-vdW-DF2": 1.51, "RPBE": 1.92, "ωB97M-V on a cluster": 1.72}, "agreement": "The slab's 3 methods with dispersion span 0.19 eV, or 12% of r²SCAN+rVV10's value.", "zero_point_term_to_add_eV": {"r²SCAN+rVV10": -0.01}}, {"quantity": "saddle's energy from the gas", "definition": "The energy of the saddle less that of the reactants apart. It's negative where the saddle lies below the gas's level.", "eV": {"r²SCAN+rVV10": 0.18, "CCSD(T) on a cluster": 0.61, "HSE06-D3(BJ)": 0.44, "rev-vdW-DF2": 0.22, "RPBE": 1.33, "ωB97M-V on a cluster": 0.48}, "agreement": "The slab's 3 methods with dispersion agree on the sign, and span 0.26 eV, or 144% of r²SCAN+rVV10's value. RPBE, without dispersion, has the same sign as r²SCAN+rVV10.", "zero_point_term_to_add_eV": {"r²SCAN+rVV10": 0.21}}, {"quantity": "reverse barrier", "definition": "The energy of the saddle less that of the path's end.", "eV": {"r²SCAN+rVV10": 1.02, "CCSD(T) on a cluster": 1.22, "HSE06-D3(BJ)": 1.17, "rev-vdW-DF2": 1.04, "RPBE": 1.82, "ωB97M-V on a cluster": 1.15}, "agreement": "The slab's 3 methods with dispersion span 0.15 eV, or 15% of r²SCAN+rVV10's value.", "zero_point_term_to_add_eV": {"r²SCAN+rVV10": 0.0}}, {"quantity": "largest rise", "definition": "Each method's own largest rise from one state to a later one, between the reactants and the products, among the states that it calculated. In r²SCAN+rVV10 it's from the adsorbed complex to the products apart.", "eV": {"r²SCAN+rVV10": 2.16, "CCSD(T) on a cluster": 2.05, "HSE06-D3(BJ)": 2.08, "rev-vdW-DF2": 1.97, "RPBE": 1.92, "ωB97M-V on a cluster": 2.06}, "agreement": "The slab's 3 methods with dispersion span 0.19 eV, or 9% of r²SCAN+rVV10's value.", "zero_point_term_to_add_eV": {"r²SCAN+rVV10": -0.2}}, {"quantity": "adsorption energy", "definition": "The energy of the adsorbed complex less that of the reactants apart. It's negative where the gas binds, before it reacts. Only places near the reacting sites were searched.", "eV": {"r²SCAN+rVV10": -1.37, "CCSD(T) on a cluster": -1.21, "HSE06-D3(BJ)": -1.25, "rev-vdW-DF2": -1.29, "RPBE": -0.59, "ωB97M-V on a cluster": -1.24}, "agreement": "The slab's 3 methods with dispersion agree on the sign, and span 0.12 eV, or 9% of r²SCAN+rVV10's value. RPBE, without dispersion, has the same sign as r²SCAN+rVV10.", "zero_point_term_to_add_eV": {"r²SCAN+rVV10": 0.22}}, {"quantity": "reaction energy", "definition": "The energy of the products apart less that of the reactants apart. It's negative where the step releases energy. The surface after was relaxed from this path's end, and may not be in its lowest form.", "eV": {"r²SCAN+rVV10": 0.79, "CCSD(T) on a cluster": 0.85, "HSE06-D3(BJ)": 0.82, "rev-vdW-DF2": 0.68, "RPBE": -0.29, "ωB97M-V on a cluster": 0.82}, "agreement": "The slab's 3 methods with dispersion agree on the sign, and span 0.14 eV, or 18% of r²SCAN+rVV10's value. RPBE, without dispersion, has the opposite sign to r²SCAN+rVV10.", "zero_point_term_to_add_eV": {"r²SCAN+rVV10": 0.02}}, {"quantity": "reaction energy before anything leaves", "definition": "The energy of the path's end less that of the reactants apart.", "eV": {"r²SCAN+rVV10": -0.84, "CCSD(T) on a cluster": -0.61, "HSE06-D3(BJ)": -0.73, "rev-vdW-DF2": -0.82, "RPBE": -0.49, "ωB97M-V on a cluster": -0.67}, "agreement": "The slab's 3 methods with dispersion agree on the sign, and span 0.11 eV, or 13% of r²SCAN+rVV10's value. RPBE, without dispersion, has the same sign as r²SCAN+rVV10.", "zero_point_term_to_add_eV": {"r²SCAN+rVV10": 0.21}}, {"quantity": "desorption energy of what leaves", "definition": "The energy of the products apart less that of the path's end. It includes the surface's relaxation afterwards, and no barrier to it was searched for.", "eV": {"r²SCAN+rVV10": 1.63, "CCSD(T) on a cluster": 1.46, "HSE06-D3(BJ)": 1.56, "rev-vdW-DF2": 1.5, "RPBE": 0.2, "ωB97M-V on a cluster": 1.49}, "agreement": "The slab's 3 methods with dispersion agree on the sign, and span 0.13 eV, or 8% of r²SCAN+rVV10's value. RPBE, without dispersion, has the same sign as r²SCAN+rVV10.", "zero_point_term_to_add_eV": {"r²SCAN+rVV10": -0.19}}], "rate_constants": {"about": "log₁₀ of rates in s⁻¹ over one saddle at one site, by harmonic transition-state theory. Each takes its method's energies, and r²SCAN+rVV10's quantum vibrations of the atoms that the zero-point terms cover, with those under 50 cm⁻¹ raised to that. The spread is that of the methods with dispersion. It isn't the whole error, since tunnelling, other paths, anharmonic motion and the other atoms' entropy are left out. None is given where a barrier is too low for the theory, or from a molecule that the method binds by under 3kT. They haven't been checked against measurements, and aren't rates of growth or etching.", "tables": [{"of": "From the adsorbed complex over the saddle. The molecule can desorb instead, so this doesn't rank gases by how readily they react. The products lie above this saddle, so the whole step can be far slower.", "rates": [{"celsius": 25, "log10_per_second": {"r²SCAN+rVV10": -14.9, "CCSD(T) on a cluster": -19.4, "HSE06-D3(BJ)": -17.3, "rev-vdW-DF2": -14.2, "RPBE": -21.2, "ωB97M-V on a cluster": -17.8}, "spread_in_decades": 5.2}, {"celsius": 250, "log10_per_second": {"r²SCAN+rVV10": -4.2, "CCSD(T) on a cluster": -6.7, "HSE06-D3(BJ)": -5.6, "rev-vdW-DF2": -3.8, "RPBE": -7.7, "ωB97M-V on a cluster": -5.8}, "spread_in_decades": 2.9}, {"celsius": 600, "log10_per_second": {"r²SCAN+rVV10": 1.4, "CCSD(T) on a cluster": -0.1, "HSE06-D3(BJ)": 0.6, "rev-vdW-DF2": 1.7, "RPBE": -0.7, "ωB97M-V on a cluster": 0.4}, "spread_in_decades": 1.8}]}, {"of": "Backwards from the path's end over the saddle. The molecule can desorb instead, so this doesn't rank gases by how readily they react.", "rates": [{"celsius": 25, "log10_per_second": {"r²SCAN+rVV10": -6.1, "CCSD(T) on a cluster": -9.5, "HSE06-D3(BJ)": -8.7, "rev-vdW-DF2": -6.5, "RPBE": null, "ωB97M-V on a cluster": -8.3}, "spread_in_decades": 3.4}, {"celsius": 250, "log10_per_second": {"r²SCAN+rVV10": 1.0, "CCSD(T) on a cluster": -0.9, "HSE06-D3(BJ)": -0.5, "rev-vdW-DF2": 0.8, "RPBE": null, "ωB97M-V on a cluster": -0.2}, "spread_in_decades": 1.9}, {"celsius": 600, "log10_per_second": {"r²SCAN+rVV10": 4.7, "CCSD(T) on a cluster": 3.6, "HSE06-D3(BJ)": 3.9, "rev-vdW-DF2": 4.6, "RPBE": null, "ωB97M-V on a cluster": 4.0}, "spread_in_decades": 1.1}]}]}, "notes": ["A separate search over sites and conformers found no product of this equation alone that lies more than 0.05 eV below this path's."], "states": {"about": "All of these are r²SCAN+rVV10's, unless a key names another method. An atom's number is its place in the cell, and a bonded neighbour is any atom within about 1.3 times the sum of the covalent radii, which at a saddle can be a mere contact. Energies count from the surface before the step, with any arriving gas far away. An imaginary wavenumber is from DFT's curvature along a direction that the optimiser's model gave, so its size is roughly a lower limit. Stiff vibrations are the harmonic ones above 1300 cm⁻¹, of the atoms around the reacting bonds alone. A slab's gap and edges are those of the whole thin slab at its k-points, surface states and underside included, so they aren't the material's own. Where a molecule has no bound empty level, its LUMO is a state of its box. The dipole is the whole cell's, and is positive where its positive end is on top. Bader's charges are from VASP's smooth valence density, in basins that critic2 found, and in tests lay up to 0.23 e from those of our DFT code (about 6% of Si's, and 10% of H's). ", "in_order": [{"state": "the surface before the step", "is": "a minimum", "lengths_Å": {"Si74–O63": 1.62}, "stiff_vibrations_per_cm": [3631, 3686, 3834], "bonded_neighbours_Å": {"O63": "Si48 1.60, Si74 1.62", "Si74": "O98 1.60, O63 1.62, O102 1.63, O105 1.64"}, "bader_charges_e": {"O63": -1.63, "Si74": 3.23}, "gap_eV": {"r²SCAN+rVV10": 6.35, "HSE06-D3(BJ)": 7.49}, "band_edges_from_the_vacuum_eV": {"r²SCAN+rVV10": {"highest_filled": -8.23, "lowest_empty": -1.87}, "HSE06-D3(BJ)": {"highest_filled": -9.18, "lowest_empty": -1.69}}, "dipole_e_Å": -0.47, "angles_deg": {"Si74–O63–Si48": 146}}, {"state": "the first arriving gas", "is": "a molecule of H₂O", "lengths_Å": {"O108–H109": 0.96}, "stiff_vibrations_per_cm": [1629, 3778, 3882], "bonded_neighbours_Å": {"O108": "H109 0.96, H110 0.96", "H109": "O108 0.96"}, "bader_charges_e": {"O108": -1.25, "H109": 0.62}, "homo_lumo_gap_eV": {"r²SCAN+rVV10": 7.19, "HSE06-D3(BJ)": 7.95}}, {"state": "the second arriving gas", "is": "a molecule of H₂O", "lengths_Å": {"O111–H112": 0.96}, "stiff_vibrations_per_cm": [1629, 3778, 3882], "bonded_neighbours_Å": {"O111": "H112 0.96, H113 0.96", "H112": "O111 0.96"}, "bader_charges_e": {"O111": -1.25, "H112": 0.62}, "homo_lumo_gap_eV": {"r²SCAN+rVV10": 7.19, "HSE06-D3(BJ)": 7.95}}, {"state": "the adsorbed complex", "is": "a minimum off the path, the lowest that was found with the gas whole, which may lie at another site", "energy_eV": -1.37, "lengths_Å": {"O111–H109": 1.75, "O108–H109": 0.98, "O111–H112": 0.97, "O108–H101": 1.6, "H110–O92": 1.9}, "bonded_neighbours_Å": {"O92": "H93 0.96, Si71 1.64", "H101": "O100 1.00", "O108": "H110 0.97, H109 0.98", "H109": "O108 0.98", "H110": "O108 0.97", "O111": "H112 0.97, H113 0.97", "H112": "O111 0.97"}, "bader_charges_e": {"O92": -1.48, "H101": 0.69, "O108": -1.35, "H109": 0.69, "H110": 0.67, "O111": -1.31, "H112": 0.67, "sum over the atoms from the gas": 0.02}, "gap_eV": {"r²SCAN+rVV10": 6.07, "HSE06-D3(BJ)": 7.25}, "dipole_e_Å": -0.52}, {"state": "the path's start", "is": "a minimum", "energy_eV": 0.11, "lengths_Å": {"Si74–O108": 1.79, "O111–H109": 1.4, "O63–H112": 2.52, "O108–H109": 1.07, "O111–H112": 0.97, "Si74–O63": 1.76}}, {"state": "the saddle", "is": "a saddle", "energy_eV": 0.18, "lengths_Å": {"Si74–O108": 1.73, "O111–H109": 1.1, "O63–H112": 1.59, "O108–H109": 1.34, "O111–H112": 1.02, "Si74–O63": 1.92}, "angles_deg": {"H109–O108–Si74": 104, "O63–Si74–O108": 88, "O108–H109–O111": 157, "H112–O111–H109": 95, "O111–H112–O63": 146, "Si74–O63–H112": 98}, "imaginary_wavenumber_per_cm": 216, "bonded_neighbours_Å": {"O63": "Si48 1.60, Si74 1.92", "Si74": "O105 1.66, O102 1.68, O98 1.69, O108 1.73, O63 1.92", "O108": "H110 0.98, Si74 1.73", "H109": "O111 1.10", "O111": "H113 0.99, H112 1.02, H109 1.10", "H112": "O111 1.02"}, "bader_charges_e": {"O63": -1.58, "Si74": 3.22, "O108": -1.43, "H109": 0.68, "O111": -1.36, "H112": 0.69}, "gap_eV": {"r²SCAN+rVV10": 5.17, "HSE06-D3(BJ)": 6.29}, "dipole_e_Å": -0.28}, {"state": "the path's end", "is": "a minimum", "energy_eV": -0.84, "lengths_Å": {"Si74–O108": 1.64, "O111–H109": 0.98, "O63–H112": 1.01, "O108–H109": 1.74, "O111–H112": 1.54, "Si74–O63": 3.69}, "bonded_neighbours_Å": {"O63": "H112 1.01, Si48 1.60", "Si74": "O98 1.62, O105 1.63, O102 1.64, O108 1.64", "O108": "H110 0.97, Si74 1.64", "H109": "O111 0.98", "O111": "H113 0.97, H109 0.98", "H112": "O63 1.01"}, "bader_charges_e": {"O63": -1.51, "Si74": 3.22, "O108": -1.49, "H109": 0.67, "O111": -1.36, "H112": 0.7}, "gap_eV": {"r²SCAN+rVV10": 6.14, "HSE06-D3(BJ)": 7.28}, "dipole_e_Å": -0.41}, {"state": "the surface after the step", "is": "a minimum", "lengths_Å": {"O63–H112": 0.98}, "stiff_vibrations_per_cm": [3513], "bonded_neighbours_Å": {"O63": "H112 0.98, Si48 1.62", "H112": "O63 0.98"}, "bader_charges_e": {"O63": -1.48, "H112": 0.69}, "gap_eV": {"r²SCAN+rVV10": 6.44, "HSE06-D3(BJ)": 7.51}, "band_edges_from_the_vacuum_eV": {"r²SCAN+rVV10": {"highest_filled": -7.95, "lowest_empty": -1.51}, "HSE06-D3(BJ)": {"highest_filled": -8.92, "lowest_empty": -1.41}}, "dipole_e_Å": -0.15}, {"state": "the first leaving gas", "is": "a molecule of H₂O", "lengths_Å": {"O111–H109": 0.96}, "stiff_vibrations_per_cm": [1633, 3783, 3886], "bonded_neighbours_Å": {"H109": "O111 0.96", "O111": "H109 0.96, H113 0.96"}, "bader_charges_e": {"H109": 0.62, "O111": -1.24}, "homo_lumo_gap_eV": {"r²SCAN+rVV10": 7.2, "HSE06-D3(BJ)": 7.96}}, {"state": "the second leaving gas", "is": "a molecule of SiH₄O₄", "lengths_Å": {"Si74–O108": 1.63}, "stiff_vibrations_per_cm": [3852, 3857, 3861, 3866], "bonded_neighbours_Å": {"Si74": "O98 1.63, O102 1.63, O108 1.63, O105 1.63", "O108": "H110 0.96, Si74 1.63"}, "bader_charges_e": {"Si74": 3.23, "O108": -1.47}, "homo_lumo_gap_eV": {"r²SCAN+rVV10": 7.21, "HSE06-D3(BJ)": 7.94}}]}, "structures": {"about": "Positions in Å of the reacting groups and the atoms that hold them, with the vacuum along +z. The minima and saddles are r²SCAN+rVV10's. The slab is periodic in its plane, so two bonded atoms may be printed a cell apart.", "the path's start": "Si48 7.43 2.58 12.05; O63 6.77 3.34 13.28; Si74 5.72 2.71 14.55; O98 4.69 1.95 15.66; H99 5.04 1.92 16.56; O102 7.07 2.30 15.47; H104 7.87 2.78 15.18; O105 4.78 2.09 13.29; H107 4.05 1.58 13.66; O108 5.21 4.37 14.95; H109 4.76 4.70 14.04; H110 5.92 5.02 15.17; O111 4.23 4.76 12.75; H112 4.50 3.92 12.36; H113 4.53 5.50 12.19", "the saddle": "Si48 7.41 2.58 12.05; O63 6.64 3.39 13.19; Si74 5.62 2.69 14.67; O98 4.70 1.94 15.87; H99 5.01 2.09 16.76; O102 7.09 2.32 15.40; H104 7.84 2.85 15.09; O105 4.82 1.88 13.47; H107 4.13 1.32 13.87; O108 5.11 4.31 14.98; H109 4.69 4.75 13.79; H110 5.81 4.94 15.24; O111 4.61 4.77 12.68; H112 5.48 4.27 12.53; H113 4.59 5.67 12.27", "the path's end": "Si48 7.50 2.56 11.98; O63 6.69 3.26 13.17; Si74 4.47 3.84 16.06; O98 4.24 3.65 17.66; H99 5.00 3.34 18.17; O102 5.65 2.80 15.58; H104 6.17 3.07 14.79; O105 3.01 3.56 15.40; H107 2.93 3.74 14.45; O108 4.85 5.37 15.60; H109 4.73 5.26 13.87; H110 5.67 5.84 15.81; O111 4.69 4.80 12.99; H112 5.94 3.90 12.96; H113 4.60 5.51 12.33"}, "notes_on_the_results": {"doubts": ["The path's start lies 1.48 eV above the adsorbed complex. No path up to it was converged, so a higher saddle may lie there."]}, "run_times": ["search for the lowest product with the learned potential PET-MAD and D3(BJ), 4 runs (104 to 113 atoms): 627 to 949 s each on 16 vCPUs (AMD EPYC).", "relaxations with the learned potential PET-MAD and D3(BJ) (107 atoms): 1,003 s on 8 vCPUs (Intel Xeon).", "search for the step's paths with the learned potential PET-MAD and D3(BJ) (113 atoms): 9,964 s on 16 vCPUs (AMD EPYC).", "starts for a second search with the learned potential PET-MAD and D3(BJ) (113 atoms): 648 s on 8 vCPUs (AMD EPYC).", "searches for saddles and their ends with a learned potential, and not DFT (113 atoms): 329 s on one shared H100.", "single points on a second search's paths with the learned potential PET-MAD and D3(BJ) (113 atoms): 358 s on 4 vCPUs (AMD EPYC).", "first guesses at the step's saddles with the learned potential PET-MAD and D3(BJ) (110 atoms): 550 s on 16 vCPUs (AMD EPYC).", "relaxations with a learned potential, and not DFT (101 atoms): 26 s on one shared H100.", "checks of the proposed structures with the learned potential PET-MAD and D3(BJ) (110 atoms): 62 s on 8 vCPUs (AMD EPYC).", "search for adsorbed complexes with the learned potential PET-MAD and D3(BJ), 2 runs (113 atoms): 887 to 1,219 s each on 16 vCPUs (Intel Xeon).", "single points of a molecule or a capped cluster in HSE06-D3(BJ), ωB97M-V, r²SCAN+rVV10, in a triple-zeta basis, in PySCF, 8 runs (3 to 18 atoms): 10 to 115 s each on 8 vCPUs (AMD EPYC, Intel Xeon).", "CCSD(T) of a molecule or a capped cluster in a triple-zeta basis, with MP2 in a quadruple-zeta one, in PySCF, 5 runs (3 to 12 atoms): 6 to 100 s each on 8 vCPUs (AMD EPYC, Intel Xeon).", "CCSD(T) of a molecule or a capped cluster in a triple-zeta basis, with MP2 in a quadruple-zeta one, in PySCF, 3 runs (18 atoms): 480 to 491 s each on 16 vCPUs (AMD EPYC)."]}